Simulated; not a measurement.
{"formula": "BaNiO2", "space_group": "Cmcm", "property": "point defect", "of": {"defect": "Pr on Ba's site"}, "method": {"name": "HSE06 supercell at one k-point, with the atoms held where r²SCAN left them after a search in PBEsol, and corrected for its size, with the 4f electrons of Pr held in the core, as many as Pr³⁺ has", "program": "VASP 6.6.1, with our DFT code for the band gap and the permittivities, and pydefect 0.10.1 for the correction", "known_error": "This sort of defect wasn't checked systematically, but donors' levels deeper than 0.1 eV were 0.3 eV from measured ones on average, and anion vacancies' 0.5 eV; any level at which the 4f shell of Pr gains or loses an electron is missing, and so is any charge that needs one."}, "notes": ["Charges from +1 to −1 were calculated, in a supercell of 48 atoms whose images lie 9.5 Å apart. There, at one mean-value k-point, away from Γ, VASP relaxed eight defect structures with PBEsol, and then, with r²SCAN, the best at each charge that the defect held. A relaxation stops, often at its first step in the second functional, once it is predicted to gain under 4 meV more in the first or 8 meV in the second, and that gain is counted. One that runs out of steps may have up to 50 meV left. The size correction (after Kumagai and Oba) uses a static permittivity of 11 to 74 by axis.", "In such a compound of Ni, HSE06's gap may be too wide as well as too narrow, and the levels' depths err with it."], "caution": "Some of these results are doubtful; see the notes after them.", "structure": {"cell": {"a": 5.707, "b": 9.254, "c": 4.75}, "sites": [["Ba", "4c", 0, 0.3449, 0.25], ["Ni", "4a", 0, 0, 0], ["O", "8g", 0.2192, 0.0795, 0.25]], "relaxed_in": "r²SCAN", "starting_structure": "a calculated one from the Materials Project"}, "values": {"host_band_gap_eV": 2.68, "stable_charges": [1, 0], "transition_levels": [{"charges": "+1/0", "above_valence_band_eV": 2.09, "below_conduction_band_eV": 0.59}]}, "ground_state": {"method": "r²SCAN", "program": "our DFT code", "energy_above_hull_meV_per_atom": 0, "magnetic_order": "none"}, "notes_on_the_results": {"notes": ["VASP then ran HSE06 on two of the defect's structures and on the perfect cell, with the atoms held. Those are the states that were stable in r²SCAN or might become so, and the hybrid hasn't tested any other charge. The valence-band top is the perfect cell's highest level, moved by r²SCAN's step from its k-point to the true top, and the gap of 2.7 eV is HSE06's by our DFT code.", "As the Fermi level rises through the gap, the defect's charge goes from +1 to 0. (+1/0) lies 2.09 eV above the valence-band top and 0.59 eV below the conduction-band bottom. No negative state was found to be stable in the gap.", "Counting from the valence-band top, the study from r²SCAN's energies, in the same gap, has (+1/0) not settled.", "At a charge of +1, it has 6 O at 2.47 to 2.58 Å, where Ba had 8 O at 2.70 to 2.95 Å (of which 2 O are now 3.35 Å away), and lies 0.4 Å off the site. At a charge of 0, with one unpaired electron and 85% of the atoms' spin on one Ni, it has 6 O at 2.42 to 2.52 Å, where Ba had 8 O at 2.70 to 2.95 Å (of which 2 O are now 3.43 Å away), and lies 0.5 Å off the site.", "At a charge of 0, HSE06 leaves a force of 1.7 eV/Å, net of any in the perfect cell, on an atom, so that state might gain up to some tenths of an eV by relaxing.", "The 4f electrons of Pr are held in the core, so any band edge, level or trapping that they would bring is left out. Not every starting structure settled in the search for a distortion that traps an electron at a charge of +1, so a lower state at a charge of 0 may have been missed. At a charge of −1 the extra electrons spread widely from each of the search's usual starting structures that settled in PBEsol, whose conduction band lies too low. So four distorted starting structures were relaxed again at a k-point where that band lies 0.15 eV higher. None gave a settled structure with those electrons localised in the gap. A DX centre isn't ruled out.", "Places off the site weren't searched at a charge of +1, and so small an ion may lie lower at one. Only the nearest neighbours are listed, so longer bonds may be left out. The host's Ni may turn high-spin beside a defect, which wasn't sought, so lower states may have been missed.", "The remaining notes are on the crystal's structure and ground state.", "At its size, the gap in r²SCAN is typically 20 to 40% too narrow, by our tests, and can be under half the real one."]}, "run_times": {"this_property": ["Our DFT code, r²SCAN single point (8 atoms, 72 k-points): 6 s on 4 vCPUs (AMD EPYC).", "Our DFT code, HSE06 single point with band energies (8 atoms, 126 k-points, bands at 5 k-points): 72 s on 16 vCPUs (AMD EPYC).", "Our DFT code, r²SCAN single point with band energies (8 atoms, 180 k-points, bands at 4 k-points): 7 s on 4 vCPUs (AMD EPYC).", "Our DFT code, r²SCAN DFPT Γ-point phonons, permittivity and Born charges with their ground state (8 atoms, 216 k-points, further k-points of its own for the field's response): 41 s on 16 vCPUs (AMD EPYC).", "Our DFT code, r²SCAN DFPT Γ-point phonons with their ground state (8 atoms, 756 k-points): 35 s on 16 vCPUs (AMD EPYC).", "pydefect, finite-size charge corrections, 15 runs: 2 to 4 s each on 4 vCPUs, summing to 35 s.", "Its runs, timed or not, include those on the perfect crystal, and the semilocal search for the defect's structures."]}}